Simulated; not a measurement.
{"formula": "Ca4RuSn", "space_group": "C2/c", "property": "electric field gradients and quadrupole couplings", "method": {"name": "r²SCAN", "program": "dft", "known_error": "In our tests on 74 crystals, none a known magnet or with a U, 83 quadrupole couplings lay typically 10% from the measured ones, but small ones can be far off, and in four salts with nearly degenerate d orbitals Fe's Mössbauer splittings were mostly 1.6 to 3 times too large."}, "notes": ["The gradients are for atoms at rest. Vzz is the tensor's principal value of largest size. A coupling is the size of eQVzz/h, for the isotope's tabulated quadrupole moment Q (Stone, IAEA, INDC(NDS)-0833, 2021). A site's number counts its element's sites in the structure's order.", "Spin–orbit coupling is left out, which can move the gradients at and beside Sn. In our tests it moved some heavy elements' by next to nothing, and Bi's in Bi₂Se₃ by over half.", "The gradients are those of the magnetic state, whose order, uneven filling of the orbitals or slight distortion can give a site a gradient or an asymmetry that the structure's symmetry forbids. Where it makes a site's atoms differ, the largest is given. An NQR line leaves out the hyperfine field of that order, which would split it.", "The remaining notes are on the crystal's structure and ground state.", "The magnetic orders were compared without spin–orbit coupling, which is strong on Ru, and can change which is lowest.", "r²SCAN can give a metal moments that are too large, or that the real one lacks, and can choose the wrong order."], "caution": "Some of these results are doubtful; see the notes after them.", "values": {"sites": {"Ca1": {"Vzz_1e21_V_per_m2": 3.43, "asymmetry": 0.81, "Vzz_axis": "at 73° to its shortest bond (to Ru)", "isotope": "43Ca", "quadrupole_coupling_size_MHz": 3.39, "highest_NQR_line_MHz": 0.675}, "Ca2": {"Vzz_1e21_V_per_m2": -2.19, "asymmetry": 0.45, "Vzz_axis": "at 17° to its shortest bond (to Ru)", "isotope": "43Ca", "quadrupole_coupling_size_MHz": 2.16, "highest_NQR_line_MHz": 0.454}, "Ru": {"Vzz_1e21_V_per_m2": -1.08, "asymmetry": 0.71, "isotope": "101Ru", "quadrupole_coupling_size_MHz": 12.0, "highest_NQR_line_MHz": 3.33}, "Sn": {"Vzz_1e21_V_per_m2": 8.18, "asymmetry": 0.38}}}, "structure": {"cell": {"a": 9.194, "b": 14.344, "c": 5.675, "beta": 110.07}, "sites": [["Ca", "8f", 0.1183, 0.1683, 0.0626], ["Ca", "8f", 0.2044, 0.4331, 0.3462], ["Ru", "4e", 0, 0.002, 0.25], ["Sn", "4e", 0, 0.6353, 0.25]], "relaxed_in": "r²SCAN", "starting_structure": "a calculated one from the Alexandria database"}, "ground_state": {"method": "r²SCAN", "program": "dft", "energy_above_hull_meV_per_atom": 90, "magnetic_order": "ferromagnetic", "kind_of_order_is_decided_in_this_method": false}, "notes_on_the_results": {"notes": ["At Ru and Sn, a coarser mesh of k-points may change the gradient by up to a quarter, or by 0.04 × 10²¹ V/m² where it is small.", "Where the asymmetry is near 1, Vzz's sign and axis say little.", "The remaining notes are on the crystal's structure and ground state.", "In the search of magnetic orders, one start lost its moments as it relaxed, and ended about 29 meV per atom below the ground state that is given, in another structure. So the crystal has a lower form."]}, "run_times": {"this_property": ["r²SCAN single point with electric field gradients, 2 runs (12 atoms, spin-polarised): 62 s (270 k-points) and 2.2 min (528 k-points) on 16 vCPUs (AMD EPYC)."]}}